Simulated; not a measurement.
{"formula": "Mg4MnB10", "space_group": "P6/mmm", "property": "relaxed structure and formation energy", "method": {"name": "r²SCAN", "program": "dft", "known_error": "On magnetic metals in our tests, it missed measured formation enthalpies by 0.08 eV per atom and volumes by 2% on average. Its competing phases and elements may have used any of our builds. Put on one zero, their energies agreed within 0.13 meV per atom in nine of ten, but about one magnetic run in fifty ended in another state."}, "notes": ["A learned potential took the relaxation's first steps, and DFT finished it. No distortion of lower symmetry was looked for, except any that an order of spins or orbitals brings, so the crystal may be unstable against one.", "The hull is built from a list of measured and predicted phases of these elements, in the same method. Most of those were relaxed by a learned potential and then loosely by DFT, which in a few left the potential's cell as it was.", "In our tests the cohesive energies of 22 transition metals missed by 0.4 eV per atom on average, and a compound carries its elements' errors in proportion.", "The states at the Fermi level are averaged over about 0.1 eV.", "A label such as Mg1 counts that element's sites, in the structure's order.", "Our list of phases has no other structure of this formula, so none was compared.", "r²SCAN can give a metal moments that are too large, or that the real one lacks, and can choose the wrong order."], "caution": "Some of these results are doubtful; see the notes after them.", "structure": {"cell": {"a": 3.05, "c": 17.184}, "sites": [["Mg", "2e", 0, 0, 0.1941], ["Mg", "2e", 0, 0, 0.3978], ["Mn", "1a", 0, 0, 0], ["B", "2d", "1/3", "2/3", 0.5], ["B", "4h", "1/3", "2/3", 0.0896], ["B", "4h", "1/3", "2/3", 0.2951]], "relaxed_in": "r²SCAN", "before_relaxation": {"source": "a calculated one, made by putting other elements into a structure from the Materials Project or the Crystallography Open Database and relaxing it with the learned potential PET-OMat", "space_group": "P6/mmm", "cell": {"a": 3.045, "c": 17.115}, "sites": [["Mg", "2e", 0, 0, 0.1927], ["Mg", "2e", 0, 0, 0.3975], ["Mn", "1a", 0, 0, 0], ["B", "2d", "1/3", "2/3", 0.5], ["B", "4h", "1/3", "2/3", 0.0873], ["B", "4h", "1/3", "2/3", 0.2951]]}}, "values": {"formation_energy_eV_per_atom": -0.208, "energy_above_hull_meV_per_atom": 26, "cohesive_energy_eV_per_atom": 5.01, "band_gap_eV": 0.0, "states_at_fermi_level_per_eV_per_atom": 0.25, "unenhanced_sommerfeld_coefficient_mJ_per_K2_per_mol_of_atoms": 0.58, "density_g_per_cm3": 3.12, "volume_Å3_per_atom": 9.23, "magnetic_order": "antiferromagnetic", "kind_of_order_is_decided_in_this_method": false, "net_moment_μB_per_formula_unit": 0.0, "dimensions_of_bonding": 3, "is_polar": false, "nearest_neighbours_Å": {"B–B": 1.76, "Mn–B": 2.34, "Mg–B": 2.47}, "neighbours": {"Mg1": "12 B (6 at 2.47 and 6 at 2.52 Å) and 6 Mg at 3.05 Å", "Mg2": "12 B at 2.49 Å and 6 Mg at 3.05 Å", "Mn": "12 B at 2.34 Å and 6 Mn at 3.05 Å", "B1": "3 B at 1.76 Å and 6 Mg at 2.49 Å", "B2": "3 B at 1.76 Å, 3 Mn at 2.34 Å and 3 Mg at 2.52 Å", "B3": "3 B at 1.76 Å and 6 Mg (3 at 2.47 and 3 at 2.49 Å)"}, "shortest_distances_of_other_pairs_Å": {"Mg–Mn": 3.34}, "lowest_mixture_of_other_formulas": [{"formula": "Mg2MnB6", "space_group": "Pbam", "share_of_atoms": 0.6, "formation_energy_eV_per_atom": -0.269, "structure_is_from": "OQMD"}, {"formula": "MgB2", "space_group": "P6/mmm", "share_of_atoms": 0.4, "formation_energy_eV_per_atom": -0.182, "structure_is_from": "the Materials Project"}], "energy_above_that_mixture_meV_per_atom": 26}, "notes_on_the_results": {"notes": ["The formation energy is relative to hcp Mg, antiferromagnetic δ-Mn (lower in r²SCAN than its usual form) and α-rhombohedral B.", "The magnetic order is undecided, since the lowest states are too close to rank with confidence."]}, "run_times": {"relaxation_and_ground_state": ["The learned potential PET-OMat, first guess at the structure, which DFT may not use (15 atoms): 7 s on 4 vCPUs (AMD EPYC).", "r²SCAN single point, 2 runs (15 atoms, spin-polarised): 10 s (128 k-points) and 11 s (507 k-points, light settings) on 4 vCPUs (AMD EPYC).", "r²SCAN single point, 15 runs (spin-polarised): from 5 s (15 atoms, 588 k-points, light settings) to 1.7 min (60 atoms, 256 k-points) on 16 vCPUs (AMD EPYC), summing to 5.1 min.", "r²SCAN relaxation, 8 runs (spin-polarised): from 11 s (15 atoms, 768 k-points, 4 steps) to 78 s (60 atoms, 256 k-points, 5 steps) on 16 vCPUs (AMD EPYC), summing to 4.2 min.", "r²SCAN single point with band energies (30 atoms, 512 k-points, bands at 102 k-points, spin-polarised): 38 s on 16 vCPUs (AMD EPYC).", "Together these used 2.7 vCPU-hours."]}}